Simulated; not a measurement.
{"material": "amorphous SiO₂/largely crystalline HfO₂ with an oxide layer of 75% Ti and 25% Pm", "family": "dipole layers between amorphous silica and largely crystalline hafnia", "design": {"dopant": "Ti", "codopant": "Pm", "share": 25}, "added_cations_1e14_per_cm2": {"Pm": 1.81, "Ti": 5.44}, "method": "Learned potentials made this structure. NEP89 quenched the two films, and PET-MAD relaxed them, and then, with every mass set to 25 u, melted the middle of the stack at 5000 K, held it at 3200 K for 4.5 ps, cooled it to 1400 K in 9 ps and then to 100 K, and relaxed it. r²SCAN in our DFT code at 500 eV (PAW, Γ point, dipole correction) then relaxed it for up to 12 steps, towards 0.12 eV/Å. Atoms tagged 0 stayed where the potentials put them, and those tagged 2 moved as one body. The undoped stacks' and crystalline oxides' values were calculated beforehand in our DFT code, with the same PAW files. A threshold shift is the vacuum step of a blank, which is the same stack with a layer of HfO₂, less this stack's. The learned potential is poor for open 4f shells, so it melted La in place of Pm, and only the DFT relaxation tells the two apart. There Pm is trivalent, with its 4f electrons held in the core, so their levels are left out of the gap.", "check_against_measurements": "This method missed its check: for six elements, differences between mean shifts were 0.32 V off, where 0.25 was allowed and predicting no change gives 0.44. That supports a large change's direction, and not its size. The other quantities are unchecked. No measured shift was compared for Pm. Measured with Ti alone, in other stacks: about +0.25 V for 1 nm of its oxide (Maeng et al., Applied Physics Letters 96, 082905, 2010).", "limits": "There is no silicon channel, gate metal or fixed charge, and the layer was put at the interface by hand. The potentials have no explicit long-range electrostatics. PET-MAD's energies favour large dipoles more than r²SCAN's do, so it probably exaggerates differences between layers. The slab's free faces can set its gap. The melt's height is fixed by an assumed volume for each oxide, which the added thickness mostly repeats.", "note": "This is one small glass. Its step scatters from glass to glass by 0.6 to 1.2 V, depending on the layer, so only the mean of many is a prediction. A state's shares are as our DFT code divides it among the atoms, and another division would give other shares.", "caution": "Some of these results are doubtful; see the notes after them.", "zero_of_the_shifts": "The blank only adds HfO₂ to HfO₂, which should shift nothing, yet its vacuum step lies 0.26 ± 0.05 V from that of the stack with no layer, for an unknown cause. So the zero of these shifts is unsure by about that much, and those from the blank were mostly more negative than the measured ones. This layer's mean shift is negative from the blank and positive from the stack with no layer, so the calculation doesn't show which way it moves a threshold.", "threshold_shift_of_all_cells_V": {"mean": -0.133, "standard_error": 0.073, "cells": 127, "mean_from_the_stack_with_no_layer": 0.135}, "r2SCAN": {"vacuum_step_hafnia_less_silica_eV": -2.058, "slab_gap_eV": 3.044, "highest_filled_state_shares": {"O": 0.96, "Si": 0.03, "Hf": 0.01, "Ti": 0.01, "Pm": 0.0}, "lowest_empty_state_shares": {"O": 0.19, "Si": 0.0, "Hf": 0.02, "Ti": 0.77, "Pm": 0.01}, "threshold_shift_V": 0.792, "largest_force_left_eV_per_angstrom": 0.072, "dopants": {"Pm": {"effective_coordination_number": 5.51, "oxygen_bond_angstrom": 2.41, "share_of_its_oxygens_on_Si": 0.1, "share_of_its_oxygens_on_Hf": 0.7}, "Ti": {"effective_coordination_number": 4.78, "oxygen_bond_angstrom": 1.892, "share_of_its_oxygens_on_Si": 0.26, "share_of_its_oxygens_on_Hf": 0.61}}, "Si_O_Si_bridges": 43, "oxygens_on_one_Si": 10, "O_O_bonds": 0}, "structure_from_the_learned_potentials": {"cell_angstrom": [10.5, 10.5, 29.0], "elements": "O O Si O O O O O O Si Si O Si Si Si O O O Si O O O Si O O O Si Si O O Si O O O Si O Si O O Si O O O O O Si O Si O Si Si O O Si Si Si O O O O O Si O O O O Si Si O O O O Hf O O Hf Hf O O Hf O O O Hf O O O O O O O O O Hf O O O Hf Hf O O Hf O Hf O O Hf O Hf O Hf O O O Hf O Hf Hf O O O O O Hf Hf O Hf Hf Hf Hf O O O O O O Hf O O O O Hf O O O Ti Ti O O Pm O O O Pm O Ti O Ti O O Ti Ti O O O O O", "tags": "01111011100000101111101111100001011011100010001001100011011011101101010121122121111122211211222211222111122221212111122222112112111111221122222211111111111111111111111", "positions_angstrom": [[4.499, 5.243, 8.071], [1.801, 2.688, 9.921], [6.392, 2.828, 13.952], [8.906, 5.337, 13.857], [3.474, 6.17, 10.285], [5.368, 9.921, 7.901], [7.99, 2.782, 14.317], [7.363, 9.25, 11.86], [0.068, 6.661, 10.177], [0.792, 3.009, 8.722], [7.914, 2.068, 6.448], [8.447, 5.785, 8.581], [2.76, 0.124, 5.707], [0.438, 2.083, 5.937], [8.959, 6.68, 9.844], [2.792, 8.955, 5.294], [1.943, 8.122, 11.452], [8.589, 8.296, 9.795], [0.699, 7.042, 11.646], [8.36, 5.871, 11.132], [8.565, 0.64, 10.307], [0.823, 3.657, 5.552], [3.073, 6.896, 11.698], [5.757, 0.789, 9.926], [7.132, 7.021, 13.161], [7.257, 2.976, 10.097], [0.112, 0.051, 12.767], [3.788, 9.513, 8.095], [1.086, 4.467, 8.003], [6.609, 2.054, 5.442], [2.963, 7.455, 6.125], [6.133, 3.424, 12.462], [4.731, 3.863, 5.817], [2.79, 4.992, 14.937], [4.545, 5.146, 9.68], [4.02, 1.155, 5.289], [2.217, 2.096, 11.379], [10.02, 9.564, 11.64], [1.846, 10.076, 16.952], [8.201, 5.135, 7.124], [9.337, 1.757, 5.694], [6.716, 5.608, 6.555], [9.115, 2.848, 11.861], [8.079, 3.522, 7.152], [2.84, 0.066, 7.326], [6.01, 0.874, 8.317], [6.02, 5.353, 10.398], [5.057, 2.26, 5.975], [9.622, 5.495, 6.354], [8.699, 2.277, 10.392], [6.066, 3.757, 10.872], [3.342, 8.028, 7.602], [1.396, 0.926, 5.247], [5.08, 5.308, 6.542], [4.499, 0.077, 10.736], [9.319, 2.524, 13.422], [7.493, 1.018, 7.638], [4.404, 7.262, 12.512], [7.316, 3.852, 18.205], [1.676, 6.366, 6.141], [4.552, 3.567, 10.209], [8.498, 6.338, 12.661], [9.792, 2.902, 9.382], [4.261, 6.503, 5.744], [3.664, 9.615, 9.708], [9.92, 7.235, 12.67], [0.707, 5.04, 6.491], [8.572, 9.575, 10.869], [0.707, 1.94, 7.519], [1.795, 5.954, 12.27], [5.08, 1.998, 7.588], [3.531, 1.236, 11.208], [9.037, 4.687, 22.214], [3.777, 0.352, 18.823], [7.026, 9.508, 17.841], [3.786, 2.1, 23.32], [7.286, 2.101, 23.322], [5.939, 9.788, 20.059], [5.534, 6.05, 23.694], [3.007, 8.872, 18.398], [1.402, 9.586, 19.726], [10.137, 6.842, 18.63], [2.443, 4.243, 19.968], [0.454, 7.733, 20.073], [0.282, 8.824, 21.938], [9.038, 3.245, 23.744], [3.785, 8.823, 21.935], [3.985, 2.883, 17.899], [5.919, 9.065, 14.575], [3.789, 6.101, 21.736], [2.32, 7.28, 19.598], [9.211, 9.294, 20.032], [7.28, 8.822, 21.936], [9.03, 9.936, 22.221], [7.283, 6.103, 21.736], [9.031, 0.801, 23.694], [6.521, 1.571, 17.276], [0.007, 0.633, 19.134], [5.533, 9.94, 22.224], [7.29, 3.573, 21.928], [2.034, 3.243, 23.737], [1.344, 3.876, 18.097], [5.693, 1.868, 19.723], [5.728, 3.602, 17.066], [2.604, 5.452, 17.742], [0.286, 6.104, 21.734], [5.538, 4.689, 22.213], [5.534, 0.804, 23.7], [0.282, 7.346, 23.324], [9.776, 0.35, 17.406], [3.784, 7.347, 23.324], [5.715, 3.726, 15.114], [9.029, 8.491, 23.748], [5.16, 4.393, 20.085], [8.756, 5.396, 18.396], [4.63, 10.422, 16.587], [9.546, 6.519, 15.322], [0.284, 2.1, 23.318], [2.033, 6.048, 23.69], [3.788, 3.572, 21.926], [2.034, 0.801, 23.691], [0.281, 0.852, 21.735], [4.648, 7.771, 18.671], [7.518, 2.841, 19.907], [7.28, 7.347, 23.325], [8.588, 8.26, 15.622], [2.105, 3.219, 14.403], [2.033, 9.935, 22.219], [2.895, 1.291, 16.995], [3.988, 5.875, 19.184], [8.066, 5.843, 16.546], [8.65, 4.57, 20.246], [1.701, 1.901, 18.931], [8.973, 1.621, 19.81], [3.791, 0.852, 21.737], [2.033, 8.49, 23.747], [3.78, 2.516, 19.93], [1.635, 2.776, 16.452], [7.281, 0.853, 21.738], [0.286, 3.573, 21.924], [5.531, 8.494, 23.753], [2.037, 4.687, 22.213], [9.034, 6.05, 23.692], [5.536, 3.247, 23.739], [0.952, 7.416, 15.069], [7.418, 8.763, 19.546], [2.055, 6.159, 16.066], [9.336, 0.863, 13.463], [5.927, 1.282, 14.142], [8.319, 0.014, 15.766], [2.885, 7.839, 16.615], [2.538, 3.19, 12.498], [0.156, 3.063, 14.094], [6.298, 7.415, 16.652], [0.41, 5.375, 16.405], [5.697, 0.36, 18.346], [4.918, 9.843, 12.096], [5.929, 8.413, 12.8], [3.255, 9.399, 14.342], [1.056, 1.116, 12.01], [4.665, 0.024, 14.71], [1.822, 9.055, 15.298], [7.403, 7.095, 18.964], [5.19, 5.475, 17.515], [0.666, 9.893, 14.128], [3.31, 1.57, 15.0], [9.983, 3.825, 18.29]]}, "structure_after_r2SCAN": {"cell_angstrom": [10.5, 10.5, 29.0], "elements": "O O Si O O O O O O Si Si O Si Si Si O O O Si O O O Si O O O Si Si O O Si O O O Si O Si O O Si O O O O O Si O Si O Si Si O O Si Si Si O O O O O Si O O O O Si Si O O O O Hf O O Hf Hf O O Hf O O O Hf O O O O O O O O O Hf O O O Hf Hf O O Hf O Hf O O Hf O Hf O Hf O O O Hf O Hf Hf O O O O O Hf Hf O Hf Hf Hf Hf O O O O O O Hf O O O O Hf O O O Ti Ti O O Pm O O O Pm O Ti O Ti O O Ti Ti O O O O O", "tags": "01111011100000101111101111100001011011100010001001100011011011101101010121122121111122211211222211222111122221212111122222112112111111221122222211111111111111111111111", "positions_angstrom": [[4.499, 5.243, 8.071], [1.896, 2.673, 9.81], [6.494, 2.879, 13.836], [8.965, 5.299, 13.749], [3.47, 6.208, 10.263], [5.368, 9.921, 7.901], [8.064, 2.82, 14.315], [7.368, 9.21, 11.78], [0.058, 6.725, 10.171], [0.792, 3.009, 8.722], [7.914, 2.068, 6.448], [8.447, 5.785, 8.581], [2.76, 0.124, 5.707], [0.438, 2.083, 5.937], [8.961, 6.728, 9.794], [2.792, 8.955, 5.294], [1.937, 8.174, 11.441], [8.594, 8.34, 9.706], [0.692, 7.096, 11.635], [8.342, 5.929, 11.076], [8.549, 0.666, 10.284], [0.823, 3.657, 5.552], [3.061, 6.939, 11.665], [5.768, 0.795, 9.929], [7.147, 6.997, 13.187], [7.27, 3.008, 10.002], [0.128, 0.118, 12.663], [3.788, 9.513, 8.095], [1.086, 4.467, 8.003], [6.609, 2.054, 5.442], [2.963, 7.455, 6.125], [6.276, 3.54, 12.379], [4.731, 3.863, 5.817], [2.916, 5.084, 14.742], [4.543, 5.18, 9.67], [4.02, 1.155, 5.289], [2.24, 2.117, 11.283], [10.009, 9.579, 11.596], [1.95, 10.178, 16.783], [8.201, 5.135, 7.124], [9.337, 1.757, 5.694], [6.716, 5.608, 6.555], [9.066, 2.888, 11.832], [8.079, 3.522, 7.152], [2.84, 0.066, 7.326], [6.01, 0.874, 8.317], [6.038, 5.422, 10.327], [5.057, 2.26, 5.975], [9.622, 5.495, 6.354], [8.691, 2.301, 10.366], [6.123, 3.83, 10.795], [3.342, 8.028, 7.602], [1.396, 0.926, 5.247], [5.08, 5.308, 6.542], [4.521, 0.086, 10.745], [9.371, 2.584, 13.374], [7.493, 1.018, 7.638], [4.407, 7.303, 12.465], [7.469, 3.938, 17.934], [1.676, 6.366, 6.141], [4.588, 3.608, 10.211], [8.487, 6.315, 12.609], [9.824, 2.912, 9.405], [4.261, 6.503, 5.744], [3.698, 9.605, 9.723], [9.9, 7.261, 12.672], [0.707, 5.04, 6.491], [8.574, 9.594, 10.802], [0.707, 1.94, 7.519], [1.783, 5.995, 12.237], [5.08, 1.998, 7.588], [3.54, 1.224, 11.235], [9.146, 4.774, 21.936], [3.904, 0.458, 18.58], [7.137, 9.591, 17.555], [3.895, 2.187, 23.041], [7.395, 2.188, 23.043], [6.056, 9.884, 19.78], [5.644, 6.136, 23.416], [3.129, 8.971, 18.19], [1.534, 9.682, 19.514], [10.247, 6.971, 18.37], [2.552, 4.326, 19.737], [0.586, 7.813, 19.815], [0.391, 8.91, 21.66], [9.147, 3.331, 23.465], [3.894, 8.909, 21.657], [4.085, 2.976, 17.654], [5.99, 9.092, 14.488], [3.898, 6.188, 21.458], [2.442, 7.358, 19.36], [9.32, 9.41, 19.766], [7.389, 8.908, 21.658], [9.139, 10.022, 21.943], [7.392, 6.189, 21.458], [9.14, 0.888, 23.415], [6.693, 1.634, 17.022], [0.119, 0.727, 18.874], [5.642, 10.026, 21.946], [7.399, 3.659, 21.649], [2.144, 3.329, 23.459], [1.492, 3.944, 17.884], [5.809, 1.981, 19.442], [5.821, 3.732, 16.882], [2.735, 5.515, 17.507], [0.395, 6.19, 21.456], [5.647, 4.776, 21.934], [5.643, 0.891, 23.422], [0.391, 7.433, 23.046], [9.866, 0.469, 17.161], [3.893, 7.434, 23.046], [5.726, 3.752, 14.946], [9.138, 8.577, 23.47], [5.29, 4.504, 19.812], [8.919, 5.468, 18.109], [4.738, 10.557, 16.329], [9.654, 6.669, 15.077], [0.393, 2.186, 23.04], [2.142, 6.134, 23.412], [3.897, 3.658, 21.648], [2.143, 0.887, 23.413], [0.39, 0.939, 21.456], [4.774, 7.879, 18.407], [7.639, 2.942, 19.64], [7.389, 7.433, 23.047], [8.692, 8.394, 15.439], [2.187, 3.318, 14.239], [2.142, 10.021, 21.941], [3.028, 1.362, 16.745], [4.114, 5.988, 18.92], [8.178, 5.967, 16.308], [8.77, 4.674, 19.975], [1.844, 1.98, 18.717], [9.094, 1.725, 19.563], [3.9, 0.939, 21.458], [2.142, 8.576, 23.468], [3.882, 2.57, 19.672], [1.746, 2.834, 16.244], [7.39, 0.939, 21.459], [0.395, 3.659, 21.646], [5.64, 8.58, 23.475], [2.146, 4.773, 21.934], [9.143, 6.136, 23.414], [5.645, 3.333, 23.461], [1.068, 7.5, 14.827], [7.544, 8.869, 19.266], [2.138, 6.241, 15.852], [9.375, 0.912, 13.419], [6.062, 1.32, 13.931], [8.333, 0.133, 15.621], [2.917, 7.918, 16.452], [2.54, 3.271, 12.332], [0.236, 3.113, 13.972], [6.507, 7.523, 16.451], [0.485, 5.494, 16.188], [5.814, 0.454, 18.062], [4.962, 9.914, 12.146], [5.967, 8.39, 12.754], [3.334, 9.417, 14.185], [1.01, 1.187, 11.847], [4.728, 0.097, 14.409], [1.902, 9.133, 15.143], [7.519, 7.2, 18.706], [5.331, 5.608, 17.251], [0.78, 9.996, 13.982], [3.394, 1.629, 14.73], [10.137, 3.905, 18.067]]}, "notes_on_the_results": {"known_limit": "Where our DFT code holds a lanthanide's 4f shell in the core, it uses pslibrary's PAW files with an added f projector. That projector was set by agreement with VASP, so a repeat in VASP isn't wholly independent. "}, "run_times": ["melt and quench of 2 cells with the learned potential PET-MAD, 64 runs (167 atoms): 2,032 to 8,424 s each on 4 vCPUs (AMD EPYC, Intel Xeon).", "r²SCAN relaxation in our DFT code, 128 runs (167 atoms): 123 to 1,285 s each on 16 vCPUs (AMD EPYC, Intel Xeon).", "HSE06 single point in our DFT code, 4 runs (167 atoms): 502 to 1,219 s each on 16 vCPUs (AMD EPYC, Intel Xeon)."]}